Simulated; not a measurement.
{"material": "Y on AlN(000-1)", "family": "contacts to nitride semiconductors", "design": {"semiconductor": "AlN", "face": "(000-1)", "contact": "Y"}, "name": "Y on AlN(000-1)", "semiconductor": "AlN", "semiconductor_face": "(000-1)", "contact": "Y", "contact_structure": "hcp", "contact_space_group": "P6_3/mmc", "spin": "none, so any magnetic order is left out", "terminating_element": null, "segregated_element": null, "method": "Periodic cells of alternating semiconductor and contact, each with two interfaces and its own orientation of the contact, which takes the strain. The learned potential PET-MAD chose each cell's endings and arrangement. Our DFT code then relaxed all but the semiconductor's middle in r²SCAN (PAW, 480 eV). A barrier joins r²SCAN's Fermi level to the bulk's HSE06 band edges through the electrostatic potential in that middle, with spin–orbit coupling in the valence edge. It is the named face's, and the interface energy is the mean of that face's and the opposite one's. The interface energy is against the bulk semiconductor and the strained contact, whose strain energy is the learned potential's, at the chemical potentials given, which are in the middle of any range that is left free, and against the pure element for any added atoms. That with no reservoir has each cell at the potentials that favour it least, of those that the two crystals allow. A relaxation has settled once its forces are under 0.12 eV/Å and the next step promises under 0.03 eV, or once they are under 0.35 eV/Å and two steps have gained under 0.03 eV.", "check_against_measurements": {"summary": "This method failed its comparison with measurements on such contacts. Against published electron barriers of 13 contacts on GaN and AlN, it was 1.16 eV off (root mean square), though studies of n-type and p-type layers differ by more than that among themselves. Within one study, the difference between two contacts was 1.00 eV off, which is worse than the 0.42 eV of predicting none. AlGaN₂, BN, most compounds and interface energies are unchecked. That comparison came before the search was made to favour stoichiometric faces, and a rerun of most of its cases was still worse than predicting none. The calculated gaps of GaN and AlN are 3.15 and 5.61 eV, against a measured 3.43 (Liu et al., MRS Proceedings) and 6.02 (Physical Review B 82, 075208, 2010). So these values are this method's, and aren't known to be a real contact's.", "properties": {}}, "notes": ["on this polar face the barrier is rough, as the potential's slope in the semiconductor's middle is followed in a straight line to the face", "every interface is clean and at 0 K; the search lets the outer 3 to 4 Å of each crystal mix, which for a reactive metal can take up most or all of the contact, as that may be only 11 Å thick", "the search is short and can miss the lowest arrangement, and the barriers have no image lowering or band bending", "the k-mesh is shifted to leave out the zone's centre, so states at a band's very edge aren't sampled; a negative barrier means that the Fermi level lies in the band, and its size is rough", "VASP supplied the band edges' small steps from the k-mesh to the true extrema, and the spin–orbit shift", "in choosing the cells, any more or less N than a stoichiometric face has was priced at whichever end of the semiconductor's range of chemical potentials favours it least", "the search could add or remove outer atoms, so the element that meets the contact needn't be the one that usually ends this face"], "caution": "Some of these results are doubtful; see the notes after them.", "electron_barrier_eV": 2.14, "hole_barrier_eV": 3.46, "hse06_band_gap_eV": 5.61, "interface_energy_J_per_m2": -0.02, "interface_energy_with_no_reservoir_J_per_m2": 1.15, "values_are": "means over the cells", "cells_without_a_result": 0, "barrier_standard_error_eV": 0.27, "barrier_standard_error_is": "from the 0.27 eV by which such a contact's cells usually scatter", "chemical_potentials_against_the_elements_eV": {"Al": -1.63, "N": -1.63, "Y": 0.0}, "cells": [{"contact_face": "(0001)", "contact_strains_percent": [-2.6, -2.6], "area_angstrom2": 33.4, "formula": "Al36N39Y18", "electron_barrier_eV": 2.14, "hole_barrier_eV": 3.46, "interface_energy_J_per_m2": -0.02, "rough_electron_barrier_at_the_opposite_face_eV": 1.27, "k_mesh": [6, 6, 1], "largest_force_eV_per_angstrom": 0.098, "relaxation_settled": true, "thickest_mixed_layer_angstrom": 0.0, "contact_atoms": 18, "contact_atoms_over_3.6_angstrom_from_the_semiconductors": 12, "structure_from_the_learned_potential": {"lattice_angstrom": [[6.212, 0.0, 0.0], [3.106, 5.38, 0.0], [-0.535, 2.731, 40.494]], "species": ["Y", "Y", "Y", "Y", "Y", "Y", "N", "N", "N", "Al", "Al", "Al", "N", "Al", "N", "N", "N", "Al", "Al", "Al", "Al", "N", "N", "N", "N", "Al", "Al", "Al", "Al", "N", "N", "N", "N", "Al", "Al", "Al", "Al", "N", "N", "N", "N", "Al", "Al", "Al", "Al", "N", "N", "N", "N", "Al", "Al", "Al", "Al", "N", "N", "N", "N", "Al", "Al", "Al", "Al", "N", "N", "N", "N", "Al", "Al", "Al", "Al", "N", "N", "N", "N", "Al", "Al", "Al", "Al", "N", "N", "N", "N", "Y", "Y", "Y", "Y", "Y", "Y", "Y", "Y", "Y", "Y", "Y", "Y"], "cartesian_positions_angstrom": [[6.718, 2.667, -16.481], [3.629, 0.88, -16.482], [3.628, 4.45, -16.481], [7.764, 4.482, -13.184], [1.552, 0.894, -13.169], [4.658, 2.689, -12.698], [5.785, 4.644, -12.172], [5.79, 0.734, -12.173], [2.4, 2.686, -12.174], [6.122, 5.24, -10.358], [6.137, 0.147, -10.36], [1.72, 2.681, -10.36], [1.554, 0.896, -9.725], [4.661, 2.689, -9.52], [4.536, 0.852, -9.629], [6.312, 3.502, -9.626], [3.131, 3.714, -9.629], [1.553, 0.897, -7.804], [6.305, 3.598, -7.711], [4.623, 0.811, -7.712], [3.052, 3.66, -7.713], [4.66, 2.689, -7.334], [1.587, 2.669, -7.141], [6.214, 0.037, -7.141], [6.179, 5.362, -7.142], [0.007, 0.014, -5.243], [7.775, 2.677, -5.243], [6.197, 5.378, -5.244], [4.66, 2.69, -5.289], [4.651, 0.906, -4.708], [6.207, 3.575, -4.708], [1.553, 0.896, -4.668], [3.118, 3.587, -4.708], [4.659, 0.897, -2.781], [6.212, 3.586, -2.781], [1.553, 0.897, -2.781], [3.106, 3.586, -2.781], [0.0, 0.0, -2.193], [7.765, 2.69, -2.193], [6.212, 5.38, -2.193], [4.659, 2.69, -2.193], [0.0, 0.0, -0.294], [7.765, 2.69, -0.294], [6.212, 5.38, -0.294], [4.659, 2.69, -0.294], [4.659, 0.897, 0.294], [6.212, 3.586, 0.294], [1.553, 0.897, 0.294], [3.106, 3.586, 0.294], [4.659, 0.897, 2.193], [6.212, 3.586, 2.193], [1.553, 0.897, 2.193], [3.106, 3.586, 2.193], [0.0, 0.0, 2.781], [7.765, 2.69, 2.781], [6.212, 5.38, 2.781], [4.659, 2.69, 2.781], [0.001, -0.001, 4.67], [7.767, 2.69, 4.67], [6.213, 5.38, 4.669], [4.659, 2.69, 4.67], [4.659, 0.897, 5.282], [6.212, 3.585, 5.282], [1.552, 0.896, 5.282], [3.106, 3.586, 5.29], [4.664, 0.901, 7.16], [6.212, 3.58, 7.16], [1.546, 0.9, 7.16], [3.105, 3.586, 7.174], [3.106, -0.0, 7.775], [6.211, 0.005, 7.792], [7.76, 2.686, 7.794], [4.663, 2.688, 7.793], [3.109, 0.001, 9.63], [3.105, 5.36, 9.668], [1.57, 2.696, 9.67], [4.643, 2.703, 9.669], [3.104, 3.586, 10.281], [4.662, 0.902, 10.381], [1.549, 0.895, 10.382], [6.214, 3.584, 10.384], [6.196, 1.783, 12.141], [6.189, 5.368, 12.416], [3.083, 3.579, 12.521], [5.159, 0.061, 15.265], [5.21, 3.579, 15.269], [2.018, 1.775, 15.269], [3.09, 0.014, 18.189], [6.195, 1.806, 18.193], [3.088, 3.599, 18.157], [2.056, 1.813, 21.121], [5.154, 3.606, 21.12], [5.16, 0.014, 21.121]]}, "structure_relaxed_in_r2scan": {"lattice_angstrom": [[6.212, 0.0, 0.0], [3.106, 5.38, 0.0], [-0.526, 2.697, 40.426]], "species": ["Y", "Y", "Y", "Y", "Y", "Y", "N", "N", "N", "Al", "Al", "Al", "N", "Al", "N", "N", "N", "Al", "Al", "Al", "Al", "N", "N", "N", "N", "Al", "Al", "Al", "Al", "N", "N", "N", "N", "Al", "Al", "Al", "Al", "N", "N", "N", "N", "Al", "Al", "Al", "Al", "N", "N", "N", "N", "Al", "Al", "Al", "Al", "N", "N", "N", "N", "Al", "Al", "Al", "Al", "N", "N", "N", "N", "Al", "Al", "Al", "Al", "N", "N", "N", "N", "Al", "Al", "Al", "Al", "N", "N", "N", "N", "Y", "Y", "Y", "Y", "Y", "Y", "Y", "Y", "Y", "Y", "Y", "Y"], "cartesian_positions_angstrom": [[6.708, 2.698, -16.522], [3.626, 0.917, -16.515], [3.625, 4.478, -16.52], [7.765, 4.481, -13.224], [1.553, 0.894, -13.206], [4.659, 2.687, -12.872], [5.778, 4.63, -12.174], [5.781, 0.748, -12.174], [2.418, 2.686, -12.174], [6.116, 5.236, -10.392], [6.136, 0.153, -10.392], [1.725, 2.677, -10.392], [1.553, 0.895, -9.726], [4.659, 2.689, -9.702], [4.534, 0.852, -9.628], [6.312, 3.499, -9.627], [3.131, 3.715, -9.628], [1.553, 0.896, -7.825], [6.283, 3.582, -7.737], [4.621, 0.836, -7.737], [3.073, 3.649, -7.737], [4.659, 2.689, -7.26], [1.586, 2.673, -7.147], [6.209, 0.035, -7.148], [6.182, 5.358, -7.148], [0.003, 0.013, -5.26], [7.775, 2.68, -5.26], [6.199, 5.375, -5.261], [4.659, 2.689, -5.298], [4.651, 0.903, -4.691], [6.209, 3.576, -4.691], [1.553, 0.896, -4.666], [3.116, 3.589, -4.691], [4.659, 0.897, -2.781], [6.212, 3.586, -2.781], [1.553, 0.897, -2.781], [3.106, 3.586, -2.781], [0.0, 0.0, -2.193], [7.765, 2.69, -2.193], [6.212, 5.38, -2.193], [4.659, 2.69, -2.193], [0.0, 0.0, -0.294], [7.765, 2.69, -0.294], [6.212, 5.38, -0.294], [4.659, 2.69, -0.294], [4.659, 0.897, 0.294], [6.212, 3.586, 0.294], [1.553, 0.897, 0.294], [3.106, 3.586, 0.294], [4.659, 0.897, 2.193], [6.212, 3.586, 2.193], [1.553, 0.897, 2.193], [3.106, 3.586, 2.193], [0.0, 0.0, 2.781], [7.765, 2.69, 2.781], [6.212, 5.38, 2.781], [4.659, 2.69, 2.781], [-0.0, -0.001, 4.684], [7.766, 2.691, 4.684], [6.212, 5.38, 4.684], [4.658, 2.691, 4.684], [4.66, 0.898, 5.264], [6.212, 3.586, 5.264], [1.552, 0.897, 5.264], [3.106, 3.587, 5.274], [4.665, 0.902, 7.166], [6.212, 3.579, 7.166], [1.546, 0.9, 7.166], [3.106, 3.587, 7.185], [3.106, 0.001, 7.734], [6.211, 0.006, 7.758], [7.76, 2.687, 7.759], [4.664, 2.689, 7.758], [3.107, 0.001, 9.605], [3.103, 5.368, 9.67], [1.564, 2.694, 9.67], [4.648, 2.7, 9.67], [3.105, 3.587, 10.231], [4.655, 0.9, 10.317], [1.553, 0.892, 10.317], [6.215, 3.59, 10.318], [6.201, 1.792, 12.192], [6.197, 5.379, 12.395], [3.093, 3.587, 12.502], [5.162, 0.049, 15.244], [5.212, 3.572, 15.245], [2.025, 1.77, 15.244], [3.096, 0.006, 18.157], [6.2, 1.798, 18.166], [3.093, 3.591, 18.099], [2.064, 1.814, 21.041], [5.158, 3.596, 21.039], [5.163, 0.003, 21.041]]}}], "notes_on_the_results": {"notes": ["in cell 1 the two interfaces together hold much more N than the semiconductor's formula gives, as the search could add and remove atoms; a real contact with less N to draw on could have another barrier", "a negative interface energy may mean that the two crystals gain by reacting, or may come from where a free chemical potential was put in its range. The barrier is that of the arrangements found, and another search could give a different one", "the search could add or remove atoms at the chemical potentials given, as if from a reservoir, and the interface energy includes what that gained; had the two crystals been their only source, with pure elements left over, the same cells would give 1.15 J/m², or less if those elements reacted in turn"]}, "run_times": ["structure search with the learned potential PET-MAD (93 atoms): 421 s on 16 vCPUs (AMD EPYC).", "r²SCAN relaxation in our DFT code (93 atoms): 294 s on 16 vCPUs (AMD EPYC).", "r²SCAN single point in our DFT code (93 atoms): 220 s on 16 vCPUs (AMD EPYC)."]}